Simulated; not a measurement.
{"defect": "a vacancy of Ti", "place": "in the electrode's outer plane at interface 1", "stack": "amorphous HfO₂ between Ti₃AlC(001) electrodes", "series": ["The electrode's outermost Ti site at interface 1, in a stack of amorphous HfO₂ between Ti₃AlC(001) electrodes, by what takes it", "A vacancy of Ti, in a stack of amorphous HfO₂ between Ti₃AlC(001) electrodes, by its depth"], "model": "The clean cell has 285 atoms and an area of 139 Å², with sides of 11.8 and 11.8 Å. It repeats the electrode and the oxide with no vacuum, so it's a shorted capacitor with two interfaces, whose outer planes of metal are 18.5 Å apart. The electrode is 5 atomic planes of cubic antiperovskite Ti₃AlC(001), ending in its planes of Ti and Al, as a stand-in for TiAlC. It has r²SCAN's lattice. The oxide has its exact formula, with no further oxygen for the electrode. So thin a glass lies partly in layers along the electrodes. The learned potential PET-MAD melted the oxide and cooled it over 19 ps to its bulk's density, with springs that kept the electrode whole and the layers from mixing. r²SCAN took the lowest of 3 such stacks, tried 14 local disturbances on it (none of the last round lowered it by over 0.06 eV), and relaxed its atoms and period. It is one model, and a real interface has many structures. A barrier comes from a straight line through the oxide's inner potentials, extended towards the metal, though in a glass they can bend. ", "method": "Plane-wave PAW DFT, with waves that fade out about a cutoff of 510 eV and end at 561, a shifted 2×2×1 k-mesh and 0.2 eV of Gaussian smearing, extrapolated to none. The meta-GGA r²SCAN relaxed all the atoms. The screened hybrid HSE06, the meta-GGA LAK and the GGA PBEsol are single points on its structures. Each functional's last run had a search for lower electronic states, and a free spin unless a note says otherwise. A hybrid gives the oxide the widest gap of these, and is the least suited to the metal. The learned potential PET-MAD relaxed 20 starts at this site. r²SCAN relaxed 3 of the resulting forms. Before r²SCAN's lowest form was chosen, another learned potential relaxed 64 distortions of the best so far, and r²SCAN relaxed 1 of the new forms that it gave. The lattice is the clean stack's. Every formation energy includes r²SCAN's step to a 4×4×1 mesh, which is −0.00 eV. The oxide's band edges are its bulk's in the same functional, lined up by the potential at its inner atoms. A glass's lie in the tails of its bands. The cell is neutral, so any charge on the defect comes from the electrodes, whose Fermi level sets it. Every value is for this cell's 7.2 × 10¹³ defects per cm², with no correction to a lone defect. Inside the oxide that density favours smaller charges, lowers a positive defect's levels and raises a negative one's. No value has vibrations or temperature.", "known_errors": "Against 10 measured barriers for electrons, in stacks with stoichiometric interfaces, HSE06 was 1.34 eV off on average (42% of their size), mostly too low. That failed our check, as it did no better between like cases than predicting no change. Against 8 measured barriers for electrons, in stacks with oxidised interfaces, HSE06 was 0.80 eV off on average (25% of their size), mostly too low. That failed our check, as it did no better between like cases than predicting no change. A defect's shift of the barrier had the measured sign in 9 of 9 cases in HSE06, as a median over sites, though 7 of those medians were under 0.1 eV. No formation energy or size of a shift was checked. Where this model's barriers differ from a real gate's, a defect inside the oxide can take another charge there, and its energy differs by about its charge times that. In r²SCAN, doubling the cell's area (at one k-point) lowered the formation energies of charged defects inside the oxide by 0.07 to 0.21 eV in HfO₂ (four cases, averaging 3.5% of their mean size) and by 0.4 to 0.5 eV in SiO₂ (three, 23%). It moved two in amorphous Al₂O₃ by −0.1 and +0.7 eV, the second of which had rebuilt the small cell's glass, and two at an interface by up to 0.06 eV. A harder search, from other random starts, agreed within 0.02 eV in 22 of 23 sampled cases, and lowered one O vacancy in a glass by 1.4 eV (23%). Both used only PET-MAD. Further starts from another learned potential lowered 5 of 50 cases by over 0.1 eV, by a median of 0.4 eV (19%) and up to 4.8, and the method says whether this case had those. No search annealed, so a lower form can still be missed, above all in a glass.", "notes": ["In r²SCAN the bonding also changed over 5 Å from the defect (Hf116–O159), which is particular to this model, and the bands' shifts include that dipole.", "In r²SCAN and PBEsol the oxide's inner atoms hold a little charge at the Fermi level, in the tails of the electrode's states or in states of their own.", "With a free spin HSE06 makes a false magnet of this electrode (0.10 μB on its average atom), so its values here have no spin.", "In LAK and r²SCAN the spins of far atoms differ from the clean stack's, which adds noise to that energy."], "conventions": "A formation energy exchanges atoms with hcp Ti. A solid element has its r²SCAN structure and no spin, and a hybrid's energy for a metal is a doubtful zero. Edges and peaks count from the Fermi level, and the near atoms' places from the defect, with z rising through the oxide from interface 1 to 2. The barrier runs from the Fermi level to the oxide's conduction edge. The bands' shift fades towards a far electrode because the two are shorted. The barrier's shift follows that of the bands back to the nearer interface, and a positive one raises the electrode's effective work function.", "the_site_in_the_clean_stack_in_r²SCAN": [{"atom": "Ti84", "bonds_angstrom": ["O 2.00", "C 2.09", "Al 2.80", "Al 2.99", "Al 3.00", "Al 3.11"], "bader_charge": 1.25}], "formation_energy_eV": {"HSE06": 2.76, "LAK": 2.6, "r²SCAN": 2.75, "PBEsol": 2.92}, "electron_barrier_of_the_clean_interface_eV": {"HSE06": 1.19, "LAK": 0.94, "r²SCAN": 0.91, "PBEsol": 0.75}, "shift_of_that_barrier_eV": {"HSE06": 0.18, "LAK": 0.15, "r²SCAN": 0.15, "PBEsol": 0.14}, "agreement_of_the_functionals": {"formation_energy": "the same sign in all, with a spread of 0.32 eV, or 12% of its mean size", "shift_of_the_barrier": "the same sign in all, with a spread of 0.04 eV, or 26% of its mean size"}, "relaxed_structure": {"r²SCAN": {"bonds_angstrom": {"O185": {"Hf228": 1.91, "Hf154": 1.99}, "C64": {"Ti63": 2.04, "Ti72": 2.05, "Ti65": 2.08, "Ti62": 2.09, "Ti44": 2.1}, "Al89": {"Ti90": 2.65, "Ti82": 2.75, "Ti88": 2.78, "Ti62": 2.78, "Ti72": 2.79, "Ti69": 2.83, "Ti71": 2.88, "Hf113": 3.09}, "Al83": {"O152": 1.94, "Ti63": 2.85, "Ti60": 2.85, "Ti62": 2.87, "Ti92": 2.93, "Ti82": 2.97, "Ti57": 3.02, "Ti81": 3.06}, "Al91": {"O140": 1.93, "Ti74": 2.74, "Ti65": 2.75, "Ti75": 2.81, "Ti86": 2.84, "Ti92": 2.88, "Ti72": 2.98, "Ti90": 3.1}, "Al85": {"O237": 1.83, "Ti65": 2.76, "Ti63": 2.81, "Ti77": 2.83, "Ti68": 2.87, "Ti86": 3.04, "Ti81": 3.09, "Ti88": 3.16}}, "distances_across_the_vacancy_angstrom": {"C64–Al89": {"now": 3.49, "clean": 3.47}, "C64–Al85": {"now": 3.5, "clean": 3.53}, "O185–Al91": {"now": 3.59, "clean": 3.58}, "C64–Al83": {"now": 3.57, "clean": 3.58}, "C64–Al91": {"now": 3.64, "clean": 3.6}, "O185–Al89": {"now": 3.58, "clean": 3.65}}, "new_bonds_between_host_atoms_angstrom": {"Hf116–O159": 2.16}, "broken_bonds_angstrom": {"O159–Hf228": 2.89}, "largest_move_of_a_host_atom_angstrom": {"within 5 Å": 0.3, "beyond": 0.58}, "near_atoms_angstrom": {"C64": [0.03, -0.26, -2.07], "O185": [-0.29, 0.12, 2.16], "Al89": [0.07, 2.74, -0.27], "Ti72": [-1.42, 1.18, -2.04], "Ti62": [1.52, 1.21, -2.08], "Ti63": [1.48, -1.69, -1.92], "Al83": [2.96, -0.17, -0.02], "Ti65": [-1.46, -1.7, -1.97], "Al91": [-3.02, -0.42, -0.1], "Al85": [-0.07, -3.13, -0.06], "Hf154": [-1.48, -1.36, 2.74], "O237": [-0.72, -2.95, 1.63], "Hf228": [1.18, 0.72, 3.21], "O152": [3.11, 0.32, 1.85], "Ti90": [-2.56, 2.64, 0.05], "O140": [-3.3, -1.26, 1.61], "Ti82": [2.81, 2.79, -0.04], "Ti44": [0.0, -0.33, -4.17], "Ti81": [3.01, -3.23, 0.0], "Ti86": [-3.1, -3.26, 0.02], "Hf113": [-0.81, 3.73, 2.53], "Ti74": [-4.31, 1.15, -1.94], "Ti71": [-1.41, 4.15, -2.29], "Ti69": [1.52, 4.21, -2.2], "Ti60": [4.46, 1.27, -1.97], "Ti57": [4.4, -1.65, -2.22], "Ti75": [-4.4, -1.71, -2.19], "Ti68": [1.46, -4.59, -2.0], "Ti77": [-1.41, -4.62, -2.06], "Ti88": [0.04, 5.51, -0.07], "Ti92": [5.88, -0.34, -0.13]}}}, "other_minima_without_the_electronic_search": {"r²SCAN": [{"eV_higher": 0.24}, {"eV_higher": 0.81}, {"eV_higher": 1.48}]}, "electrons": {"HSE06": {"oxide_edges_nearest_the_defect_in_the_clean_stack_eV": {"valence": -4.36, "conduction": 1.19}, "bader_charges": {"O185": -1.3, "C64": -2.14, "Al89": -0.96, "Al83": -0.16, "Al91": -0.25, "Al85": -0.06}, "their_changes_from_the_clean_stack": {"O185": 0.11, "C64": 0.29, "Al89": 0.26, "Al83": 0.11, "Al91": 0.15, "Al85": 0.09}, "shift_of_the_oxide's_bands_eV_by_distance_from_that_interface": {"4 Å": 0.1, "7 Å": 0.12, "9 Å": 0.1, "12 Å": 0.07, "14 Å": 0.03}}, "LAK": {"oxide_edges_nearest_the_defect_in_the_clean_stack_eV": {"valence": -3.65, "conduction": 0.94}, "bader_charges": {"O185": -1.3, "C64": -2.22, "Al89": -1.21, "Al83": -0.42, "Al91": -0.49, "Al85": -0.3}, "their_changes_from_the_clean_stack": {"O185": 0.1, "C64": 0.31, "Al89": 0.31, "Al83": 0.12, "Al91": 0.17, "Al85": 0.11}, "spin_on_the_near_atoms_muB": 0.41, "shift_of_the_oxide's_bands_eV_by_distance_from_that_interface": {"4 Å": 0.07, "7 Å": 0.1, "9 Å": 0.08, "12 Å": 0.06, "14 Å": 0.03}}, "r²SCAN": {"oxide_edges_nearest_the_defect_in_the_clean_stack_eV": {"valence": -3.54, "conduction": 0.91}, "bader_charges": {"O185": -1.27, "C64": -2.08, "Al89": -1.0, "Al83": -0.23, "Al91": -0.29, "Al85": -0.12}, "their_changes_from_the_clean_stack": {"O185": 0.11, "C64": 0.27, "Al89": 0.26, "Al83": 0.11, "Al91": 0.16, "Al85": 0.09}, "spin_on_the_near_atoms_muB": 0.25, "shift_of_the_oxide's_bands_eV_by_distance_from_that_interface": {"4 Å": 0.09, "7 Å": 0.1, "9 Å": 0.08, "12 Å": 0.06, "14 Å": 0.02}}, "PBEsol": {"oxide_edges_nearest_the_defect_in_the_clean_stack_eV": {"valence": -3.14, "conduction": 0.75}, "bader_charges": {"O185": -1.22, "C64": -1.94, "Al89": -0.79, "Al83": -0.06, "Al91": -0.12, "Al85": 0.05}, "their_changes_from_the_clean_stack": {"O185": 0.12, "C64": 0.25, "Al89": 0.21, "Al83": 0.08, "Al91": 0.12, "Al85": 0.07}, "spin_on_the_near_atoms_muB": 0.0, "shift_of_the_oxide's_bands_eV_by_distance_from_that_interface": {"4 Å": 0.08, "7 Å": 0.1, "9 Å": 0.08, "12 Å": 0.05, "14 Å": 0.02}}}, "run_times": ["search of the defect's forms with the learned potential PET-MAD (284 atoms): 313 s on 16 vCPUs (Intel Xeon).", "relaxation with r²SCAN (285 atoms): 162 s on 16 vCPUs (AMD EPYC).", "single point with r²SCAN, 3 runs (284 to 285 atoms): 2,173 to 3,974 s each on 32 vCPUs (AMD EPYC).", "relaxation with r²SCAN, 6 runs (284 to 285 atoms): 1,094 to 3,740 s each on 32 vCPUs (AMD EPYC, AMD EPYC 9755, Intel Xeon).", "relaxations with a learned potential, and not DFT (284 atoms): 11 s on one shared H100.", "single point with r²SCAN (285 atoms): 148 s on one H200.", "single point with r²SCAN (284 atoms): 2,622 s on 60 vCPUs (Intel Xeon).", "single point with HSE06, 2 runs (285 atoms): 116 to 978 s each on one H200.", "run in the DFT code that needed a larger machine (284 atoms): 3,736 s on 60 vCPUs (Intel Xeon).", "single point with HSE06 (284 atoms): 124 s on one H100.", "single point with LAK, 2 runs (284 to 285 atoms): 3,416 to 6,973 s each on 32 vCPUs (AMD EPYC, AMD EPYC 9755).", "single point with PBEsol, 2 runs (284 to 285 atoms): 959 to 1,379 s each on 32 vCPUs (Intel Xeon)."]}